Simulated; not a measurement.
{"material": "amorphous Zn₈₀Ge₂₀ oxide", "nominal_atomic_percent": {"Ge": 9.09, "O": 54.55, "Zn": 36.36}, "how_its_cells_were_made": "The learned potential PET-MAD-S 1.6 cooled 6 melts of about 99 atoms (starting temperature 2900 to 3500 K) at 64 to 76 K/ps, with its pressure corrected to DFT's, to 45% of their starting temperature, and then to 300 K in a few ps. VASP, in r²SCAN+rVV10 without spin, then relaxed each glass's atoms and volume at 0 K. Springs kept the hot anions from pairing. So fast a quench leaves more disorder than a real glass has, and the composition may really crystallise or unmix.", "cell": "Number 2 of 6. One cell's values scatter about the glass's.", "atoms_in_the_cell": {"Ge": 9, "O": 54, "Zn": 36}, "structure": {"method": "A learned potential's quench, last relaxed in r²SCAN+rVV10 by our DFT code.", "cubic_cell_side_angstrom": 10.671, "positions_angstrom": {"Ge": [[10.08, 0.98, 6.13], [8.57, 2.93, 4.91], [9.51, 1.43, 10.4], [8.63, 6.27, 8.85], [4.4, 2.97, 0.9], [1.42, 1.58, 8.61], [3.55, 6.05, 0.77], [1.51, 10.25, 3.15], [7.01, 9.12, 2.42]], "O": [[8.83, 8.04, 9.14], [2.56, 2.95, 8.59], [10.48, 9.81, 3.11], [1.51, 5.09, 6.09], [1.94, 10.61, 4.82], [1.65, 8.36, 7.48], [2.71, 2.86, 0.69], [10.25, 6.23, 7.98], [0.12, 2.37, 9.52], [5.63, 8.06, 3.17], [8.87, 2.23, 6.61], [6.44, 9.78, 9.69], [5.07, 0.1, 4.88], [9.78, 4.19, 4.55], [7.83, 4.74, 2.15], [5.64, 10.3, 1.95], [9.96, 1.58, 4.49], [4.78, 4.72, 0.6], [9.8, 9.94, 6.31], [4.54, 5.24, 7.34], [6.65, 6.33, 9.73], [0.93, 1.39, 6.93], [5.18, 1.89, 10.45], [1.94, 0.12, 9.39], [7.91, 9.55, 3.91], [4.54, 8.45, 8.26], [9.82, 10.46, 9.9], [3.77, 2.84, 5.76], [7.81, 7.79, 1.54], [10.43, 6.79, 2.47], [5.01, 2.61, 2.52], [7.33, 0.0, 7.26], [7.73, 5.38, 7.63], [3.85, 7.49, 5.3], [1.92, 2.81, 3.58], [7.92, 1.87, 9.85], [9.71, 1.98, 1.39], [1.59, 0.55, 1.69], [5.01, 4.76, 4.18], [0.81, 7.56, 4.93], [4.35, 7.59, 0.55], [9.11, 5.58, 10.43], [0.44, 4.29, 1.09], [7.56, 2.07, 3.66], [8.91, 6.79, 4.89], [3.94, 0.46, 7.58], [2.21, 5.88, 10.32], [8.1, 10.33, 1.41], [0.41, 8.2, 0.05], [2.44, 8.84, 2.64], [5.92, 3.03, 7.89], [6.53, 7.9, 6.13], [3.04, 6.03, 2.47], [7.25, 4.12, 5.26]], "Zn": [[5.17, 8.91, 4.94], [0.3, 6.25, 0.66], [4.44, 2.01, 8.63], [7.45, 1.92, 7.94], [4.53, 6.51, 3.73], [2.92, 4.13, 7.01], [5.84, 1.01, 3.44], [1.06, 9.99, 0.28], [0.36, 7.82, 8.81], [2.26, 6.92, 6.16], [0.97, 3.82, 4.75], [4.21, 8.94, 1.98], [6.49, 3.91, 3.24], [9.68, 8.21, 3.79], [9.24, 3.95, 1.04], [3.62, 3.49, 3.85], [1.56, 7.12, 3.14], [3.5, 0.93, 5.68], [9.18, 5.61, 3.32], [0.96, 9.26, 5.88], [6.56, 0.55, 0.29], [7.32, 6.06, 0.83], [1.13, 2.54, 1.87], [4.89, 7.08, 6.98], [6.02, 4.85, 8.62], [5.66, 8.01, 9.82], [5.59, 10.09, 7.85], [9.17, 8.74, 0.46], [7.79, 9.39, 5.84], [5.46, 3.83, 6.07], [8.21, 9.79, 8.76], [9.06, 0.61, 2.89], [2.96, 9.53, 8.27], [7.41, 6.13, 5.87], [10.36, 6.15, 6.06], [1.63, 4.01, 10.2]]}}, "density": {"method": "The volume that VASP's r²SCAN+rVV10 gave after the learned potential's quench.", "known_error": "It was 4% from the measured density (root mean square) in 45 oxide glasses and dense films.", "g_per_cm3": 5.29}, "thermal_conductivity": {"method": "Calculated by the harmonic theory of Allen and Feldman, in r²SCAN+rVV10 without spin, by our plane-wave PAW DFT code. That relaxed the cell's atoms again at its volume, to 0.003 eV/Å, and found its force constants by perturbation theory, at 500 eV and Γ. They were interpolated to 4×4×4 wavevectors, with the long-ranged forces of the Born charges. A mode's diffusivity sums its couplings to the others by the heat flux, and we gave that sum's delta function a Gaussian's standard deviation of 0.96 meV, which is four spacings of the lower half of the modes. The modes have Bose–Einstein statistics, and the structure is frozen at every temperature. Anharmonicity, the long free paths of sound waves, any electrons' heat and a film's interfaces are left out.", "known_error": "It usually reads low, and it failed its check on films. For about 55 bulk oxide glasses at room temperature, it gave a median 0.8 of the measured value, and 0.65 to 1.1 for eight in ten. About a quarter of those were measured as diffusivities, which we multiplied by our own heat capacities. For 19 oxide and nitride films the median was 0.8 too, but that range was 0.5 to 1.6, and it predicted the changes between one laboratory's films no better than assuming none. In–Zn and In–Ga–Zn oxides read 0.45 to 0.75, and no oxide of Hf or Zr could be checked. Other temperatures are nearly unchecked, and the cold values can be much lower still, as Si₃N₄'s was at 100 K.", "at_300_k_w_per_m_k": 0.738, "along_x_y_and_z_at_300_k_w_per_m_k": [0.745, 0.777, 0.692], "by_temperature_w_per_m_k": {"100 K": 0.456, "150 K": 0.577, "200 K": 0.653, "250 K": 0.704, "300 K": 0.738, "400 K": 0.78, "500 K": 0.803, "600 K": 0.816}}, "dielectric_response": {"method": "Perturbation theory in r²SCAN+rVV10 by our DFT code, on a shifted 2×2×2 mesh, with the ions' part from the harmonic modes at Γ. One soft mode can dominate that part in a cell.", "known_error": "These weren't themselves checked against measurements. In 356 oxide cells both constants were a median 2% above those of a method in VASP, whose static constant erred by about 25% against measured oxides. That one was 1.6 to 1.8 times too high for five of nine films with much La or Zr, and only 0.4 to 0.6 of the four highest measured constants, those of Nb₂O₅, SrTa₂O₆, LaLuO₃ and a bismuth borate.", "electronic_dielectric_constant": 3.88, "static_dielectric_constant": 10.8, "mean_born_charges_e": {"Ge": 3.34, "O": -1.96, "Zn": 2.1}}, "run_times": ["r²SCAN+rVV10 relaxation, perturbation theory with a field and Allen–Feldman sums in our DFT code (99 atoms): 643 s on 16 vCPUs (AMD EPYC)."]}